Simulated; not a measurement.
{"formula": "Cs3NaU2Te6", "space_group": "C2/m", "property": "orbital make-up of the electronic states", "method": {"name": "r²SCAN+rVV10, with Löwdin's projections of the states", "program": "our DFT code", "known_error": "In our tests on 61 crystals, our DFT code and VASP agreed within 0.05 eV on a centre and 1 point on a share nine times in ten, but another choice of orbitals often changes a share by 10 to 60% of itself, and typically moves a centre by 0.1 eV, or by 0.3 for an early metal's d and 0.7 for a metal's p."}, "notes": ["Our DFT code projects the states on free atoms' orbitals, made orthogonal by Löwdin's method, and our own script averages over energy, so counts and shares are approximate.", "A shell's centre is the mean energy of the middle 80% of its filled states, over all its element's atoms, and its marks are the means around their 10% and 90% points. Its count includes its share of the bonds, so a formally empty shell has one too.", "Energies are from the Fermi level, and states are counted down to −12 eV, or −17 for Cs 5p, U 6d, Te 5s and Te 5p. A shell may have gaps between its marks, so its centre is a mean and needn't be a level. Weight in a distant band can pull a mark far out, and the centre too.", "In reality the 5f states of U are much changed by spin–orbit coupling and by correlation, which are left out, so their figures are only a rough guide.", "Densities of states are of both spins, and are converged to about 5%, except beside narrow peaks and in dips. Those at the Fermi level are averaged over about 0.1 eV, so beside a steep edge they take in its tail.", "The empty d shell of Cs isn't projected on, though those of Ca, Sr and Ba are. So the other atoms' figures take in part of that weight, and can read up to about a fifth higher than they would beside one of those three.", "The rest of the states lies in shells that aren't named, such as most elements' outer s, or in no orbital, as between the atoms. Most metals' empty p shells aren't projected on, so their neighbours' counts and shares take in part of that weight.", "The d shell of U is wide enough to take in part of the neighbours' states, so its weight in the filled states and at the Fermi level can be too high.", "These states are calculated without spin–orbit coupling, which would split Cs 5p and Te 5p.", "The remaining notes are on the crystal's structure and ground state.", "A partly filled 5f shell has several states in r²SCAN, and a calculation can end in one that is up to 0.1 eV per atom above the lowest, with another gap and another ranking of the magnetic orders. In our tests, r²SCAN's volumes for metals with moments on uranium ran from 4% too small to 7% too large.", "DFT can miss strong correlation in the 5f bands of uranium, so the real states at the Fermi level may be quite different.", "The ground state's two gaps alone don't show whether spin–orbit coupling has inverted the bands.", "r²SCAN+rVV10 can give a metal moments that are too large, or that the real one lacks, and can choose the wrong order."], "caution": "The crystal's structure or ground state is in some doubt; see the notes after the results.", "values": {"filled_shells": {"Cs 5p": {"electrons_per_atom": 6.0, "centre_eV": -9.18, "lower_mark_eV": -9.7, "upper_mark_eV": -9.0}, "U 6d": {"electrons_per_atom": 2.4, "centre_eV": null, "lower_mark_eV": null, "upper_mark_eV": -1.6}, "U 5f": {"electrons_per_atom": 2.9, "centre_eV": -0.81, "lower_mark_eV": -1.7, "upper_mark_eV": -0.2}, "Te 5s": {"electrons_per_atom": 1.7, "centre_eV": -10.53, "lower_mark_eV": -10.9, "upper_mark_eV": -9.4}, "Te 5p": {"electrons_per_atom": 4.7, "centre_eV": -1.98, "lower_mark_eV": -3.1, "upper_mark_eV": -1.1}}, "states_at_the_fermi_level_per_eV_per_atom": 0.19, "mean_states_per_eV_per_atom_in_ranges_from_the_fermi_level": {"−1.5 to 0 eV": 0.79, "−0.3 to 0 eV": 0.35, "0 to 0.3 eV": 0.21, "0 to 1.5 eV": 0.53}, "shares_at_the_fermi_level_percent": {"U 5f": 77, "Te 5p": 15, "U 6d": 5, "Te 5s": 1, "the rest": 2}, "states_at_the_fermi_level_per_eV_per_atom_of_its_element": {"U 6d": 0.058, "U 5f": 0.88, "Te 5s": 0.004, "Te 5p": 0.058}}, "structure": {"cell": {"a": 7.939, "b": 13.73, "c": 9.215, "beta": 106.44}, "sites": [["Cs", "2a", 0, 0, 0], ["Cs", "4g", 0, 0.3445, 0], ["Na", "2d", 0, 0.5, 0.5], ["U", "4h", 0, 0.1676, 0.5], ["Te", "4i", 0.21, 0, 0.6883], ["Te", "8j", 0.2426, 0.3222, 0.6952]], "relaxed_in": "r²SCAN+rVV10", "starting_structure": "a calculated one from the Alexandria database"}, "ground_state": {"method": "r²SCAN+rVV10", "program": "our DFT code", "energy_above_hull_meV_per_atom": 0, "magnetic_order": "ferromagnetic"}, "notes_on_the_results": {"notes": ["Part of U 6d lies far down, among the s bands, which pull its lower mark down to −10.5 eV, and can pull its centre too, which comes out at −3.29 eV, so neither is given as a value.", "Within 1.5 eV of the Fermi level the density of states, per eV and atom and averaged over about 0.1 eV, is highest (1.68) at the lower end of that range. Within 1.5 eV of the Fermi level it is lowest (0.10) at −0.50 eV.", "The remaining notes are on the crystal's structure and ground state.", "The ground state's moments on uranium are the spins alone, without the orbital moments that spin–orbit coupling brings. The real moments on uranium, and their order, may be quite different, and in many such metals they vanish.", "The gap depends on the magnetic order: on the k-points of the final runs in r²SCAN+rVV10, an order with opposed spins at +14.3 meV per U has a gap of about 0.4 eV, where the given order has none.", "The ground state's bands, in r²SCAN+rVV10, touch or overlap only slightly, and that functional can close a real gap."]}, "run_times": {"this_property": ["Our DFT code, r²SCAN+rVV10 single point with density of states (12 atoms, 144 k-points, 800-point k-mesh for the density of states, spin-polarised): 4.2 min on 16 vCPUs (Intel Xeon)."]}}